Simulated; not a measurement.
{"formula": "Sn2TaS2", "space_group": "P6_3/mmc", "property": "orbital make-up of the electronic states", "method": {"name": "r²SCAN+rVV10, with Löwdin's projections of the states", "program": "our DFT code", "known_error": "In our tests on 61 crystals, our DFT code and VASP agreed within 0.05 eV on a centre and 1 point on a share nine times in ten, but another choice of orbitals often changes a share by 10 to 60% of itself, and typically moves a centre by 0.1 eV, or by 0.3 for an early metal's d and 0.7 for a metal's p."}, "notes": ["Our DFT code projects the states on free atoms' orbitals, made orthogonal by Löwdin's method, and our own script averages over energy, so counts and shares are approximate.", "A shell's centre is the mean energy of the middle 80% of its filled states, over all its element's atoms, and its marks are the means around their 10% and 90% points. Its count includes its share of the bonds, so a formally empty shell has one too.", "Energies are from the Fermi level, and states are counted down to −17 eV. A shell may have gaps between its marks, so its centre is a mean and needn't be a level. Weight in a distant band can pull a mark far out, and the centre too.", "Densities of states are of both spins, and are converged to about 5%, except beside narrow peaks and in dips. Those at the Fermi level are averaged over about 0.1 eV, so beside a steep edge they take in its tail.", "The rest of the states lies in shells that aren't named, such as most elements' outer s, or in no orbital, as between the atoms. Most metals' empty p shells aren't projected on, so their neighbours' counts and shares take in part of that weight.", "These states are calculated without spin–orbit coupling, which would split Sn 5p and Ta 5d."], "values": {"filled_shells": {"Sn 5s": {"electrons_per_atom": 1.7, "centre_eV": -6.29, "lower_mark_eV": -9.8, "upper_mark_eV": -1.7}, "Sn 5p": {"electrons_per_atom": 2.2, "centre_eV": -3.21, "lower_mark_eV": null, "upper_mark_eV": -0.5}, "Ta 5d": {"electrons_per_atom": 3.9, "centre_eV": null, "lower_mark_eV": null, "upper_mark_eV": -0.3}, "S 3p": {"electrons_per_atom": 4.5, "centre_eV": -3.54, "lower_mark_eV": -5.7, "upper_mark_eV": -1.6}}, "states_at_the_fermi_level_per_eV_per_atom": 0.36, "mean_states_per_eV_per_atom_in_ranges_from_the_fermi_level": {"−1.5 to 0 eV": 0.45, "−0.3 to 0 eV": 0.61, "0 to 0.3 eV": 0.42, "0 to 1.5 eV": 0.32}, "shares_at_the_fermi_level_percent": {"Ta 5d": 47, "Sn 5p": 30, "S 3p": 13, "Sn 5s": 5, "the rest": 5}, "states_at_the_fermi_level_per_eV_per_atom_of_its_element": {"Sn 5s": 0.047, "Sn 5p": 0.27, "Ta 5d": 0.85, "S 3p": 0.11}}, "structure": {"cell": {"a": 3.305, "c": 23.801}, "sites": [["Sn", "4f", "1/3", "2/3", 0.0565], ["Ta", "2c", "1/3", "2/3", 0.25], ["S", "4f", "1/3", "2/3", 0.6845]], "relaxed_in": "r²SCAN+rVV10", "starting_structure": "a calculated one from the Alexandria database"}, "ground_state": {"method": "r²SCAN+rVV10", "program": "our DFT code", "energy_above_hull_meV_per_atom": 114, "magnetic_order": "none"}, "notes_on_the_results": {"notes": ["Part of Ta 5d lies far down, among the s bands, which pull its lower mark down to −9.8 eV, and can pull its centre too, which comes out at −3.32 eV, so neither is given as a value.", "Part of Sn 5p lies far down, among the s bands, which pull its lower mark down to −8.6 eV, so that isn't given as a value.", "Within 1.5 eV of the Fermi level the density of states, per eV and atom and averaged over about 0.1 eV, is highest (0.80) at −0.25 eV. It stays above half of that from −0.72 to −0.08 eV. Within 1.5 eV of the Fermi level it is lowest (0.21) at the upper end of that range.", "The remaining notes are on the crystal's structure and ground state.", "Spin–orbit coupling takes the ground state's density of states at the Fermi level from 0.36 to 0.44 per eV per atom."]}, "run_times": {"this_property": ["Our DFT code, r²SCAN+rVV10 single point with density of states (10 atoms, 432 k-points, 1,587-point k-mesh for the density of states): 14 s on 16 vCPUs (AMD EPYC)."]}}